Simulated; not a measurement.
{"formula": "AmScSb", "space_group": "P4/nmm", "property": "electric field gradients and quadrupole couplings", "method": {"name": "r²SCAN+rVV10", "program": "dft", "known_error": "In our tests on 74 crystals, none a known magnet or with a U, 83 quadrupole couplings lay typically 10% from the measured ones, but small ones can be far off, and in four salts with nearly degenerate d orbitals Fe's Mössbauer splittings were mostly 1.6 to 3 times too large."}, "notes": ["The gradients are for atoms at rest. Vzz is the tensor's principal value of largest size. A coupling is the size of eQVzz/h, for the isotope's tabulated quadrupole moment Q (Stone, IAEA, INDC(NDS)-0833, 2021).", "Spin–orbit coupling is left out, which can move the gradients at and beside Am and Sb. In our tests it moved some heavy elements' by next to nothing, and Bi's in Bi₂Se₃ by over half.", "The gradients are those of the magnetic state, whose order, uneven filling of the orbitals or slight distortion can give a site a gradient or an asymmetry that the structure's symmetry forbids. Where it makes a site's atoms differ, the largest is given. An NQR line leaves out the hyperfine field of that order, which would split it.", "The remaining notes are on the crystal's structure and ground state.", "Nearly all the compounds of Am from which the hull is built are copies of like elements' compounds, so a missing competing phase is likelier than usual.", "A partly filled 5f shell has several states in r²SCAN, and a calculation can end in one that is up to 0.1 eV per atom above the lowest, with another gap and another ranking of the magnetic orders. In our tests, r²SCAN's volumes for metals with moments on americium ran from 4 to 15% too large. In our tests against measurement, r²SCAN bound trivalent americium too weakly, by about 0.8 eV for each Am atom, and tetravalent by 0.4. So it can make americium divalent where it really isn't.", "The ground state's moments on americium are the spins alone, without the orbital moments that spin–orbit coupling brings. In trivalent americium, the usual kind, the orbital moment cancels the spin, so americium may really have no moment.", "DFT can miss strong correlation in the 5f bands of americium, so the real states at the Fermi level may be quite different.", "r²SCAN+rVV10 can give a metal moments that are too large, or that the real one lacks, and can choose the wrong order."], "caution": "Some of these results are doubtful; see the notes after them.", "structure": {"origin_choice": 2, "cell": {"a": 4.487, "c": 8.161}, "sites": [["Am", "2c", 0.25, 0.25, 0.356], ["Sc", "2a", 0.75, 0.25, 0], ["Sb", "2c", 0.25, 0.25, 0.7555]], "relaxed_in": "r²SCAN+rVV10", "starting_structure": "a guess, made by putting other elements into another crystal's structure, with its cell estimated from like compounds, by learned potentials and a fit to DFT's volumes"}, "values": {"sites": {"Am": {"Vzz_1e21_V_per_m2": null}, "Sc": {"Vzz_1e21_V_per_m2": 0.46, "asymmetry": 0.0, "isotope": "45Sc", "quadrupole_coupling_size_MHz": 2.46, "highest_NQR_line_MHz": 0.527}, "Sb": {"Vzz_1e21_V_per_m2": 2.2, "asymmetry": 0.0, "Vzz_axis": "along c (towards a neighbouring Am)", "isotope": "121Sb", "quadrupole_coupling_size_MHz": 28.9, "highest_NQR_line_MHz": 8.67}}}, "ground_state": {"method": "r²SCAN+rVV10", "program": "dft", "energy_above_hull_meV_per_atom": 12, "magnetic_order": "ferromagnetic"}, "notes_on_the_results": {"notes": ["In 10²¹ V/m², Vzz comes out as +0.11 (asymmetry 0.00) at Am. That isn't given as a value, since the f shell may be partly filled, and this calculation can't be relied on for which of its orbitals are filled.", "By Löwdin's projections, Sb's p orbital along the axis of Vzz holds 1.27 electrons, and the two across it 1.27 each on average. These counts move charge from anions to cations, so they compare only between sites with like neighbours, and to about 0.03 electron. In our tests an imbalance of under 0.2 electron followed the gradient poorly.", "At Sc, a coarser mesh of k-points may change the gradient by up to a quarter, or by 0.04 × 10²¹ V/m² where it is small.", "The remaining notes are on the crystal's structure and ground state.", "The crystal lies 12 meV per atom above another structure of this formula, one built by analogy with a form of NdScSb, in space group I4/mmm.", "Spin–orbit coupling takes the ground state's density of states at the Fermi level from 0.51 to 0.79 per eV per atom. So large a change may come from a sharp peak, and is then unreliable."]}, "run_times": {"this_property": ["r²SCAN+rVV10 single point with electric field gradients, 2 runs (6 atoms, spin-polarised): 28 s (2,268 k-points) and 43 s (1,152 k-points) on 16 vCPUs.", "r²SCAN+rVV10 single point (6 atoms, 512 k-points, spin-polarised): 1.9 min on 4 vCPUs (Intel Xeon).", "Together these used 26 vCPU-minutes."]}}